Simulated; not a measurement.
{"property": "binding energies and charge levels of a defect pair", "host": "zinc-blende AlAs", "formula": "AlAs", "space_group": "F-43m", "defect": "O on a site of As next to Si on a site of Al", "symbol": "O_As–Si_Al", "method": "The defects' values and the gaps are calculated by DFT, and not measured. The main ones are the hybrid HSE06's, with r²SCAN's beside them where those were obtained. The program is the DFT code (and for some runs version 0.2.0), a plane-wave PAW code, at 420 eV, with one mean-value k-point in each supercell. In every functional the cell is held at r²SCAN's lattice, and the host's sites and the distances between them are r²SCAN's. At each charge r²SCAN relaxed many starts in the small cell (sites, bonds made or broken, spins and random moves), and the best of those in the main cell. HSE06 then relaxed the best few at the charges that might be stable, with further starts where a carrier might settle on one atom. In the main cell the lowest states' energies add r²SCAN's change from that k-point to a 2×2×2 mesh. Charged cells have Kumagai and Oba's correction (Phys. Rev. B 89, 195205), by our own code, with the static permittivity. Band edges are the perfect crystal's in the same functional, a hybrid's from a coarse mesh plus r²SCAN's change to a fine one, and they aren't shifted to the measured gap. As a check of the size, r²SCAN's lowest structures were relaxed again in the large cell. There is no spin–orbit coupling, dispersion term or vibrational energy. Each run's spin is collinear and fixed. Open shells with no net spin were tried only on dangling bonds in a covalent crystal, or where some moments had turned over by themselves. Holes on separate anions were mostly tried only with parallel spins, so their net spin is undecided.", "known_error": "Against 60 measured levels of pairs, most of them in Si and none a deep one in an oxide, this method's HSE06 missed by 0.09 eV on average and by at most 0.42, so close levels or spins may be in the wrong order, and 14 of the 60 came out metastable or at or beyond a band's edge. Against 18 measured binding energies HSE06 missed by 0.21 eV on average and by at most 0.74, nearly always binding too strongly. Other functionals' values weren't checked against measurements. Levels in wide-gap oxides and nitrides are probably less sure, since they move with the share of exact exchange. The large cell moved about 95% of r²SCAN's levels and bindings by 0.09 eV or less, though it tends to move a layered host's further. Searching 61 defects again, with three times the random moves, found a lower state in HSE06 for 5 of them, by 0.2 to 0.5 eV, and at 7 of 183 stable charges.", "definitions": "The two parts are nearest neighbours of their kinds of site, and an interstitial lies beside its partner or on an atom beside it. A binding energy is the separate parts' energy less the pair's, so it's positive where they attract. At a fixed charge the parts share it in the cheapest way that their counted states allow, which may leave a hole (h⁺) or an electron (e⁻) to the crystal. At a given Fermi level each has its own stable charge, and electrons come and go at that level. A neutral defect is the lowest of its neutral state and its charged ones with their carriers given to the crystal, at the band's edge or self-trapped. Each charge has the lowest sites, shape and spin that were found for it, so a level may join states on unlike sites. Levels are thermodynamic. Stable charges, structures and unlabelled values are HSE06's. A level at or just beyond an edge is of a localised state, and may lie inside the real gap, above all where HSE06's is too narrow. Another functional's values are for the same charges, from its own valence band, and may lie outside its own gap. They're left out where no such state was obtained in it, or its lowest isn't counted. A state isn't counted if a carrier has over 30% of its weight spread on the far half of the atoms, so shallow, hydrogen-like levels are missing, and such a donor or acceptor shows as charged across the gap. Nor is one in which the host breaks down at an extreme charge, by joining its anions with more holes than the parts bring or by further atoms leaving their sites, though most that have a milder charge's shape do count, as do most pairs with v_O at +2. Such states weren't searched in full. A state's energy is its cell's less the perfect cell's, with its electrons exchanged at the valence band's top and no reservoir for its atoms. Its nearest atoms are in Å from its middle. An atom's moment is the spin in its share of the cell, which can be a neighbour's dangling bond's. A small v is a vacancy.", "notes_with_values_in_HSE06_unless_they_name_another_method": [], "band_gap_eV": {"HSE06": 2.09, "r2SCAN": 1.82}, "binding_energies": {"at_fixed_charge": [{"reaction": "O_As(+1) + Si_Al(+1) → O_As–Si_Al(+2)", "binding_eV": {"HSE06": -0.73, "r2SCAN": -0.76, "r2SCAN_in_the_large_cell": -0.77}}, {"reaction": "O_As(0) + Si_Al(+1) → O_As–Si_Al(+1)", "binding_eV": {"HSE06": 0.39, "r2SCAN": 0.43, "r2SCAN_in_the_large_cell": 0.43}}, {"reaction": "O_As(-1) + Si_Al(+1) → O_As–Si_Al(0)", "binding_eV": {"HSE06": 1.14, "r2SCAN": 1.18, "r2SCAN_in_the_large_cell": 1.18}}], "by_fermi_level_in_HSE06": [{"fermi_level": "the valence band's top", "reaction": "O_As(+1) + Si_Al(+1) → O_As–Si_Al(+2)", "binding_eV": {"HSE06": -0.73}}, {"fermi_level": "mid-gap", "reaction": "O_As(+1) + Si_Al(+1) + 2 e⁻ → O_As–Si_Al(0)", "binding_eV": {"HSE06": 0.37}}, {"fermi_level": "the conduction band's bottom", "reaction": "O_As(-1) + Si_Al(+1) → O_As–Si_Al(0)", "binding_eV": {"HSE06": 1.14}}], "between_neutral_defects_in_HSE06": {"binding_eV": {"HSE06": 1.79}, "with_their_carriers_in_the_crystal": ["Si_Al(+1)"]}, "further_apart_in_r2SCAN": {"charge": 2, "about": "Some pairings beyond nearest neighbours, on the nearest pair's kinds of site, each relaxed once at its spin, with no search. A negative energy means that it's bound more strongly.", "pairings": [{"sites_apart_Å": 4.71, "energy_above_the_nearest_pair_eV": {"r2SCAN": -0.64}}]}}, "stable_charges_in_HSE06": [2, 1, 0], "charge_transition_levels": [{"transition": "(+2/+1)", "above_valence_band_eV": {"HSE06": 0.31, "r2SCAN": -0.03, "r2SCAN_in_the_large_cell": -0.05}, "below_conduction_band_in_HSE06_eV": 1.78}, {"transition": "(+1/0)", "above_valence_band_eV": {"HSE06": 0.68, "r2SCAN": 0.52, "r2SCAN_in_the_large_cell": 0.51}, "below_conduction_band_in_HSE06_eV": 1.41}], "parts_alone": {"O_As": {"stable_charges_in_HSE06": [1, 0, -1], "charge_transition_levels": [{"transition": "(+1/0)", "above_valence_band_eV": {"HSE06": 1.42, "r2SCAN": 1.16, "r2SCAN_in_the_large_cell": 1.15}, "below_conduction_band_in_HSE06_eV": 0.67}, {"transition": "(0/-1)", "above_valence_band_eV": {"HSE06": 1.43, "r2SCAN": 1.27, "r2SCAN_in_the_large_cell": 1.27}, "below_conduction_band_in_HSE06_eV": 0.66}]}, "Si_Al": {"stable_charges_in_HSE06": [1], "charge_transition_levels": [], "levels_at_or_just_beyond_an_edge_in_HSE06": [{"transition": "(+1/-1)", "above_valence_band_eV": {"HSE06": 2.14, "r2SCAN": 1.92, "r2SCAN_in_the_large_cell": 1.92}, "below_conduction_band_in_HSE06_eV": -0.05}]}}, "states": [{"method": "HSE06, with r²SCAN's change to the finer mesh in its energy", "charge": 2, "stable_for_fermi_levels_eV": [0.0, 0.31], "net_spin_μB": 0, "structure": "One O lies 0.91 Å from a 4-fold site of As, with 1 Si at 1.65 Å and 1 Al at 1.82 Å. One Si lies 0.33 Å from a 4-fold site of Al, with 1 O at 1.65 Å and 3 As at 2.38 to 2.48 Å. Those two atoms are 1.65 Å apart.", "energy_eV": {"HSE06": 4192.729}, "of_which_Kumagai_Oba_correction_eV": 0.349, "nearest_atoms": ["O -0.32 -0.54 0.54", "Si 0.32 0.54 -0.54", "Al 0.26 -1.76 1.76", "As 1.63 -0.65 -2.13", "As 1.63 2.13 0.65", "As -1.11 1.97 -1.97"], "next_state_found": {"method": "HSE06, with r²SCAN's change to the finer mesh in its energy", "higher_by_eV": {"HSE06": 0.14}, "net_spin_μB": 0, "structure": "One Si lies 0.64 Å from a 4-fold site of Al, with 3 As at 2.30 Å. One O lies 0.61 Å from a 4-fold site of As, with 3 Al at 1.92 Å. Those two atoms are 3.71 Å apart."}}, {"method": "HSE06, with r²SCAN's change to the finer mesh in its energy", "charge": 1, "stable_for_fermi_levels_eV": [0.31, 0.68], "net_spin_μB": 1, "structure": "One Si lies on a 4-fold site of Al, with 3 As at 2.36 Å. One O lies 0.68 Å from a 4-fold site of As, with 3 Al at 1.91 Å. Those two atoms are 3.38 Å apart. Its largest moments, in μB, are 0.56 on Si.", "energy_eV": {"HSE06": 4193.037}, "of_which_Kumagai_Oba_correction_eV": 0.07, "nearest_atoms": ["Si 0.98 0.98 -0.98", "O -0.98 -0.98 0.98", "Al -1.87 0.46 1.87", "Al 0.46 -1.87 1.87", "Al -1.87 -1.87 -0.46", "As 2.28 -0.50 -2.28", "As 2.28 2.28 0.50", "As -0.50 2.28 -2.28"], "next_state_found": {"method": "HSE06", "higher_by_eV": {"HSE06": 0.87}, "net_spin_μB": 1, "structure": "One O lies between the sites, with 1 Si at 1.64 Å and 1 Al at 1.81 Å. One Si lies 0.32 Å from a 4-fold site of Al, with 1 O at 1.64 Å and 3 As at 2.37 to 2.48 Å. A 4-fold site of As is empty, 1.02 Å from the O and 2.34 Å from the Si. Those two atoms are 1.64 Å apart. Its largest moments, in μB, are 0.28 on Al and 0.28 on Al."}}, {"method": "HSE06, with r²SCAN's change to the finer mesh in its energy", "charge": 0, "stable_for_fermi_levels_eV": [0.68, 2.09], "net_spin_μB": 0, "structure": "One Si lies on a 4-fold site of Al, with 3 As at 2.44 Å. One O lies 0.84 Å from a 4-fold site of As, with 3 Al at 1.89 Å. Those two atoms are 3.16 Å apart.", "energy_eV": {"HSE06": 4193.719}, "of_which_Kumagai_Oba_correction_eV": 0, "nearest_atoms": ["Si 0.91 0.91 -0.91", "O -0.91 -0.91 0.91", "Al -1.70 0.60 1.70", "Al -1.70 -1.70 -0.60", "Al 0.61 -1.70 1.70", "As 2.41 -0.29 -2.41", "As 2.41 2.41 0.29", "As -0.29 2.41 -2.41", "As -3.27 -0.47 3.27", "As -3.27 -3.27 0.47", "As -0.47 -3.27 3.27"]}, {"method": "HSE06, with r²SCAN's change to the finer mesh in its energy", "charge": -1, "stable_for_fermi_levels_eV": null, "net_spin_μB": 1, "structure": "One O lies 0.83 Å from a 4-fold site of As, with 3 Al at 1.85 to 1.96 Å. One Si lies 0.55 Å from a 4-fold site of Al, with 3 As at 2.40 to 2.75 Å, 1 Al at 2.71 Å and 1 O at 3.00 Å. Those two atoms are 3.00 Å apart. Its largest moments, in μB, are 0.29 on Si and 0.11 on As.", "energy_eV": {"HSE06": 4196.058}, "of_which_Kumagai_Oba_correction_eV": 0.146}, {"method": "HSE06, with r²SCAN's change to the finer mesh in its energy", "charge": -2, "stable_for_fermi_levels_eV": null, "net_spin_μB": 0, "structure": "One O lies between the sites, with 1 Si at 1.61 Å and 1 Al at 1.71 Å. One Si lies 0.75 Å from a 4-fold site of As, with 1 O at 1.61 Å, 2 Al at 2.46 Å and 1 As at 2.83 Å. A 4-fold site of Al is empty, 2.35 Å from the O and 2.08 Å from the Si. Those two atoms are 1.61 Å apart.", "energy_eV": {"HSE06": 4198.132}, "of_which_Kumagai_Oba_correction_eV": 0.535}, {"method": "HSE06, with r²SCAN's change to the finer mesh in its energy", "charge": -3, "stable_for_fermi_levels_eV": null, "net_spin_μB": 1, "structure": "One O lies between the sites, with 1 Si at 1.62 Å and 1 Al at 1.69 Å. One Si lies 0.58 Å from a 4-fold site of As, with 1 O at 1.62 Å and 2 Al at 2.41 Å. A 4-fold site of Al is empty, 2.52 Å from the O and 2.17 Å from the Si. Those two atoms are 1.62 Å apart. Its largest moments, in μB, are 0.43 on Si.", "energy_eV": {"HSE06": 4200.747}, "of_which_Kumagai_Oba_correction_eV": 1.125}], "search": {"charges_tried": [-4, -3, -2, -1, 0, 1, 2, 3, 4], "r2SCAN_relaxations_in_the_small_cell": 420, "r2SCAN_relaxations_in_the_main_cell": 50, "HSE06_relaxations": 19}, "host_crystal": {"lattice": "relaxed in r²SCAN", "primitive_cell_Å": ["2.8390 -2.8390 0.0000", "-2.8390 0.0000 -2.8389", "2.8390 2.8390 0.0000"], "atoms_Å": ["Al 0.0000 0.0000 0.0000", "As 1.4195 -1.4195 -1.4195"], "static_permittivity_in_r2SCAN_xx_yy_zz": [10.2, 10.2, 10.2], "supercells": {"small": {"atoms": 64, "nearest_image_Å": 11.4}, "main": {"atoms": 216, "nearest_image_Å": 17.0, "matrix": [[-3, -6, -3], [-3, 0, 3], [-3, 0, -3]], "k_point": [0.23, -0.23, -0.25]}, "large": {"atoms": 512, "nearest_image_Å": 22.7}}}, "run_times": ["search of many r²SCAN relaxations, four at a time, in the small cell, 13 runs (64 atoms): 769 to 1,614 s each on 16 vCPUs (AMD EPYC, Intel Xeon).", "r²SCAN relaxation, in the main cell, 52 runs: 5 to 13 s each on one H100.", "HSE06 band edges, in the primitive cell (2 atoms): 7 s on 32 vCPUs (AMD EPYC).", "r²SCAN band edges, in the primitive cell, 2 runs (2 atoms): 5 to 24 s each on 32 vCPUs (AMD EPYC).", "HSE06 relaxation, in the main cell, 20 runs: 11 to 41 s each on one H100.", "r²SCAN single point, in the main cell on 2×2×2 k-points, 20 runs: 8 to 15 s each on one H100.", "r²SCAN single point, in the main cell, 7 runs: 4 to 6 s each on one H100.", "r²SCAN relaxation, in the large cell, 5 runs: 11 to 25 s each on one H100."]}